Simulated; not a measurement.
{"formula": "K2VBr4F2", "space_group": "I4/mmm", "property": "relaxed structure and formation energy", "method": {"name": "r²SCAN+U+rVV10 (U = 1 eV on V)", "program": "dft", "known_error": "On oxides and halides with a U in our tests, it missed measured formation enthalpies by 0.03 eV per atom and volumes by 2% on average. Its competing phases and elements may have used any of our builds. Put on one zero, their energies agreed within 0.13 meV per atom in nine of ten, but about one magnetic run in fifty ended in another state."}, "notes": ["A learned potential took the relaxation's first steps, and DFT finished it. No distortion of lower symmetry was looked for, except any that an order of spins or orbitals brings, so the crystal may be unstable against one.", "The hull is built from a list of measured and predicted phases of these elements, in the same method. Most of those were relaxed by a learned potential and then loosely by DFT, which in a few left the potential's cell as it was.", "The energies of the metals with a U, and of O₂, F₂ and Cl₂, each have a shift that is fitted to measured formation enthalpies.", "In our tests on fluorides of Cr and Co, the method favoured the metal's higher valence by about 0.2 eV per metal atom, which bears on the energy above the hull.", "The formation energy is relative to bcc K, V's fitted energy, solid Br₂ and F₂'s fitted energy.", "Our list of phases has no other structure of this formula, so none was compared.", "Its gap is called direct or indirect in the zone of the magnetic cell, which is twice as large as the crystal's primitive cell and folds its bands.", "In our tests on five chlorides and bromides, the gap in r²SCAN with a U was up to 1.5 eV too narrow. We have tested no fluoride, whose gap may be several eV too narrow.", "r²SCAN+U+rVV10 can choose the wrong magnetic order, or give one to a crystal that really has none.", "A U can give moments to a compound with one d electron that really has none, as it does the metal SrVO₃, and VO₂, whose ions really pair."], "caution": "Some of these results are doubtful; see the notes after them.", "values": {"formation_energy_eV_per_atom": -1.974, "energy_above_hull_meV_per_atom": 20, "band_gap_eV": 1.43, "gap_is_direct": true, "least_direct_gap_eV": 1.43, "density_g_per_cm3": 3.48, "volume_Å3_per_atom": 25.81, "magnetic_order": "antiferromagnetic", "kind_of_order_is_decided_in_this_method": true, "net_moment_μB_per_formula_unit": 0.0, "dimensions_of_bonding": 3, "is_polar": false, "nearest_neighbours_Å": {"V–F": 1.76, "V–Br": 2.53, "K–Br": 3.37}, "neighbours": {"K": "8 Br at 3.37 Å [KBr₈ cube]", "V": "2 F at 1.76 Å (180° apart) and 4 Br at 2.53 Å [VF₂Br₄ octahedron]", "Br": "1 V at 2.53 Å and 4 K at 3.37 Å", "F": "1 V at 1.76 Å"}, "shortest_distances_of_other_pairs_Å": {"K–F": 3.71}, "lowest_mixture_of_other_formulas": [{"formula": "K3VBr6", "space_group": "R-3c", "share_of_atoms": 0.37, "formation_energy_eV_per_atom": -1.616, "structure_is_by_analogy": true}, {"formula": "VF3", "space_group": "R-3c", "share_of_atoms": 0.296, "formation_energy_eV_per_atom": -3.189}, {"formula": "KBr3", "space_group": "Pnma", "share_of_atoms": 0.222, "formation_energy_eV_per_atom": -1.036, "structure_is_by_analogy": true}, {"formula": "KBr", "space_group": "Fm-3m", "share_of_atoms": 0.111, "formation_energy_eV_per_atom": -1.979, "structure_is_from": "the Materials Project"}], "energy_above_that_mixture_meV_per_atom": 20}, "structure": {"cell": {"a": 7.377, "c": 8.535}, "sites": [["K", "4d", 0, 0.5, 0.25], ["V", "2a", 0, 0, 0], ["Br", "8h", 0.2424, 0.2424, 0], ["F", "4e", 0, 0, 0.2064]], "relaxed_in": "r²SCAN+U+rVV10 (U = 1 eV on V)", "before_relaxation": {"source": "a calculated one, made by putting other elements into a structure from the Materials Project or the Crystallography Open Database and relaxing it with the learned potential PET-OMat", "space_group": "I4/mmm", "cell": {"a": 7.617, "c": 9.022}, "sites": [["K", "4d", 0, 0.5, 0.25], ["V", "2a", 0, 0, 0], ["Br", "8h", 0.2372, 0.2372, 0], ["F", "4e", 0, 0, 0.1997]]}}, "notes_on_the_results": {"notes": ["Occupations of the d shells' natural orbitals, out of 1 for each spin, with U = 1 eV on V: V, majority 1.00, 0.39, 0.36, 0.20 × 2 and minority 0.37, 0.31, 0.16 × 2, 0.09.", "The electrons with a U may settle in several states, and this is the lowest that a search found in this cell."]}, "run_times": {"relaxation_and_ground_state": ["r²SCAN+U+rVV10 single point, 11 runs: from 6 s (9 atoms, 45 k-points, light settings) to 25 s (18 atoms, 32 k-points, spin-polarised, light settings) on 4 vCPUs (Intel Xeon), summing to 2.5 min.", "r²SCAN+U+rVV10 single point, 2 runs (18 atoms, spin-polarised): 12 s (32 k-points, light settings) and 15 s (96 k-points) on 16 vCPUs (Intel Xeon).", "r²SCAN+U+rVV10 search for the lowest filling of the orbitals, 2 runs (spin-polarised, light settings): 17 s (9 atoms, 16 k-points) and 27 s (18 atoms, 8 k-points) on 4 vCPUs (Intel Xeon).", "r²SCAN+U+rVV10 relaxation (9 atoms, 45 k-points, spin-polarised, 6 steps): 8 s on 16 vCPUs (Intel Xeon).", "r²SCAN+U+rVV10 single point with band energies, 2 runs (18 atoms, 96 k-points, spin-polarised): 15 s (bands at 16 k-points) and 17 s (bands at 42 k-points) on 16 vCPUs (Intel Xeon).", "Together these used 31 vCPU-minutes."]}}